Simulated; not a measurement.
{"material": "Ta₂C on ZnO(10-10)", "family": "contacts to zinc oxide and gallium oxide", "design": {"semiconductor": "ZnO", "face": "(10-10)", "contact": "Ta2C"}, "name": "Ta₂C on ZnO(10-10)", "semiconductor": "ZnO", "semiconductor_face": "(10-10)", "contact": "Ta2C", "contact_structure": "relaxed from COD 8101059", "contact_space_group": "P-3m1", "spin": "none, so any magnetic order is left out", "terminating_element": null, "segregated_element": null, "method": "Periodic cells of alternating semiconductor and contact, each with two interfaces and its own orientation of the contact, which takes the strain. The learned potential PET-MAD chose each cell's endings and arrangement. Our DFT code then relaxed all but the semiconductor's middle in r²SCAN (PAW, 480 eV). A barrier joins r²SCAN's Fermi level to the bulk's HSE06 band edges through the electrostatic potential in that middle, with spin–orbit coupling in the valence edge. It and the interface energy are means of the cell's two interfaces. The interface energy is against the bulk semiconductor and the strained contact, whose strain energy is the learned potential's, at the chemical potentials given, which are in the middle of any range that is left free, and against the pure element for any added atoms. That with no reservoir has each cell at the potentials that favour it least, of those that the two crystals allow. A relaxation has settled once its forces are under 0.12 eV/Å and the next step promises under 0.03 eV, or once they are under 0.35 eV/Å and two steps have gained under 0.03 eV.", "check_against_measurements": {"summary": "This method failed its comparison with measurements on such contacts. Against published electron barriers of 28 contacts on ZnO and β-Ga₂O₃, it was 0.57 eV off (root mean square), and 0.28 eV too low on average. The difference between two contacts was 0.75 eV off, which is worse than the 0.25 eV of predicting none, as it makes barriers vary with the metal far more than measured ones do. Compounds and interface energies are unchecked. That comparison came before the search was made to favour stoichiometric faces, and a rerun of most of its cases was still worse than predicting none. The calculated gaps of ZnO and β-Ga₂O₃ are only 2.50 and 4.19 eV, against a measured 3.35 (as quoted in Allen's thesis, University of Canterbury, 2008) and 4.88 (as quoted by Mock et al., Physical Review B 96, 245205, 2017), so hole barriers are probably too low. So these values are this method's, and aren't known to be a real contact's.", "properties": {}}, "notes": ["every interface is clean and at 0 K; the search lets the outer 3 to 4 Å of each crystal mix, which for a reactive metal can take up most or all of the contact, as that may be only 11 Å thick", "the search is short and can miss the lowest arrangement, and the barriers have no image lowering or band bending", "the k-mesh is shifted to leave out the zone's centre, so states at a band's very edge aren't sampled; a negative barrier means that the Fermi level lies in the band, and its size is rough", "VASP supplied the band edges' small steps from the k-mesh to the true extrema, and the spin–orbit shift", "in choosing the cells, any more or less O than a stoichiometric face has was priced at whichever end of the semiconductor's range of chemical potentials favours it least"], "caution": "Some of these results are doubtful; see the notes after them.", "electron_barrier_eV": -0.07, "hole_barrier_eV": 2.57, "hse06_band_gap_eV": 2.5, "interface_energy_J_per_m2": -1.7, "interface_energy_with_no_reservoir_J_per_m2": 0.62, "values_are": "means over the cells", "cells_without_a_result": 0, "barrier_standard_error_eV": 0.27, "barrier_standard_error_is": "from the 0.27 eV by which such a contact's cells usually scatter", "chemical_potentials_against_the_elements_eV": {"Zn": -1.64, "O": -1.64, "Ta": -0.55, "C": -1.1}, "cells": [{"contact_face": "(0001)", "contact_strains_percent": [4.1, -3.0], "area_angstrom2": 33.8, "formula": "C12O38Ta24Zn32", "electron_barrier_eV": -0.07, "hole_barrier_eV": 2.57, "interface_energy_J_per_m2": -1.7, "rough_electron_barriers_at_the_semiconductors_upper_and_lower_faces_from_the_field_in_its_middle_eV": [0.03, -0.17], "k_mesh": [6, 6, 1], "largest_force_eV_per_angstrom": 0.056, "relaxation_settled": true, "thickest_mixed_layer_angstrom": 0.0, "contact_atoms": 36, "contact_atoms_over_3.6_angstrom_from_the_semiconductors": 17, "structure_from_the_learned_potential": {"lattice_angstrom": [[3.239, 5.226, 0.0], [-3.239, 5.226, 0.0], [1.715, 1.884, 38.43]], "species": ["Ta", "Ta", "Ta", "Ta", "C", "C", "C", "C", "Ta", "Ta", "Ta", "Ta", "O", "O", "O", "O", "O", "Zn", "Zn", "Zn", "Zn", "O", "O", "O", "O", "Zn", "Zn", "Zn", "Zn", "O", "O", "Zn", "O", "Zn", "O", "Zn", "O", "Zn", "O", "Zn", "O", "Zn", "O", "Zn", "O", "Zn", "O", "Zn", "O", "Zn", "O", "Zn", "O", "Zn", "O", "Zn", "O", "Zn", "O", "Zn", "O", "Zn", "O", "Zn", "Zn", "O", "O", "O", "O", "Zn", "Zn", "Zn", "Zn", "O", "O", "O", "Zn", "Zn", "O", "O", "O", "O", "Ta", "Ta", "Ta", "Ta", "C", "C", "C", "C", "Ta", "Ta", "Ta", "Ta", "Ta", "Ta", "Ta", "Ta", "C", "C", "C", "C", "Ta", "Ta", "Ta", "Ta"], "cartesian_positions_angstrom": [[-0.004, 9.033, -15.314], [1.617, 6.442, -15.305], [-1.625, 6.441, -15.306], [-0.004, 3.821, -15.307], [-1.632, 4.654, -14.105], [1.624, 4.653, -14.105], [-0.003, 2.103, -14.095], [-0.002, 7.304, -14.035], [-0.005, 0.34, -12.96], [-0.004, 5.507, -12.923], [1.564, 2.936, -12.653], [-1.567, 2.937, -12.654], [-0.002, 9.089, -11.896], [1.592, 6.24, -11.758], [-1.598, 6.239, -11.757], [-1.481, 3.224, -10.422], [1.473, 3.222, -10.42], [-1.6, 5.135, -10.02], [1.587, 5.135, -10.022], [-0.004, 7.876, -9.5], [-0.004, 2.519, -9.352], [-0.006, 5.906, -9.238], [-0.006, 0.559, -9.234], [-0.001, 8.436, -7.577], [-0.001, 3.229, -7.516], [-0.003, 5.208, -7.376], [-0.003, 10.398, -7.348], [1.607, 7.83, -6.566], [-1.61, 7.83, -6.567], [-1.623, 5.851, -6.505], [1.618, 5.851, -6.505], [1.618, 5.217, -4.628], [1.622, 3.239, -4.704], [-1.619, 5.217, -4.628], [-1.622, 3.239, -4.703], [0.0, 2.62, -3.74], [0.0, 0.64, -3.74], [0.0, 7.846, -3.74], [0.0, 5.866, -3.74], [0.0, 0.008, -1.87], [0.0, 8.479, -1.87], [0.0, 5.233, -1.87], [0.0, 3.253, -1.87], [1.619, 2.62, -0.935], [-1.619, 5.866, -0.935], [-1.619, 2.62, -0.935], [1.619, 5.866, -0.935], [-1.619, 5.233, 0.935], [-1.619, 3.253, 0.935], [1.619, 5.233, 0.935], [1.619, 3.253, 0.935], [0.0, 7.846, 1.87], [0.0, 5.866, 1.87], [0.0, 2.62, 1.87], [0.0, 0.64, 1.87], [0.0, 5.233, 3.74], [0.0, 3.253, 3.74], [0.0, 0.008, 3.74], [0.0, 8.479, 3.74], [-1.62, 2.621, 4.65], [1.62, 5.867, 4.681], [1.619, 2.62, 4.655], [-1.619, 5.864, 4.68], [-1.612, 5.175, 6.498], [1.623, 5.223, 6.505], [1.616, 3.246, 6.556], [-1.624, 3.2, 6.567], [-0.026, 5.834, 7.467], [0.04, 0.604, 7.468], [-0.016, 7.807, 7.462], [0.006, 2.584, 7.471], [3.033, 5.104, 9.237], [0.24, 5.166, 9.257], [0.026, 3.272, 9.344], [-0.086, 8.424, 9.372], [1.666, 6.027, 10.082], [-1.627, 2.695, 10.301], [1.565, 2.684, 10.468], [0.368, 1.549, 11.894], [-1.529, 3.941, 11.941], [-0.022, 6.703, 11.996], [1.719, 3.952, 12.015], [1.681, 5.761, 13.181], [-1.512, 5.783, 13.216], [0.097, 3.159, 13.251], [0.101, 8.391, 13.267], [0.074, 1.418, 14.509], [-1.527, 4.048, 14.541], [0.103, 6.652, 14.544], [1.71, 4.061, 14.546], [-1.532, 7.517, 15.757], [1.713, 7.518, 15.763], [0.091, 10.136, 15.768], [0.089, 4.906, 15.771], [0.091, 3.13, 18.182], [-1.528, 5.744, 18.184], [1.71, 5.746, 18.183], [0.09, 8.356, 18.181], [-1.529, 3.995, 19.436], [0.09, 1.384, 19.435], [0.09, 6.61, 19.435], [1.709, 3.996, 19.435], [0.09, 4.858, 20.678], [-1.529, 7.475, 20.688], [1.71, 7.475, 20.691], [0.09, 10.083, 20.677]]}, "structure_relaxed_in_r2scan": {"lattice_angstrom": [[3.239, 5.226, 0.0], [-3.239, 5.226, 0.0], [1.711, 1.737, 38.417]], "species": ["Ta", "Ta", "Ta", "Ta", "C", "C", "C", "C", "Ta", "Ta", "Ta", "Ta", "O", "O", "O", "O", "O", "Zn", "Zn", "Zn", "Zn", "O", "O", "O", "O", "Zn", "Zn", "Zn", "Zn", "O", "O", "Zn", "O", "Zn", "O", "Zn", "O", "Zn", "O", "Zn", "O", "Zn", "O", "Zn", "O", "Zn", "O", "Zn", "O", "Zn", "O", "Zn", "O", "Zn", "O", "Zn", "O", "Zn", "O", "Zn", "O", "Zn", "O", "Zn", "Zn", "O", "O", "O", "O", "Zn", "Zn", "Zn", "Zn", "O", "O", "O", "Zn", "Zn", "O", "O", "O", "O", "Ta", "Ta", "Ta", "Ta", "C", "C", "C", "C", "Ta", "Ta", "Ta", "Ta", "Ta", "Ta", "Ta", "Ta", "C", "C", "C", "C", "Ta", "Ta", "Ta", "Ta"], "cartesian_positions_angstrom": [[-0.002, 9.015, -15.318], [1.627, 6.438, -15.318], [-1.629, 6.438, -15.32], [-0.001, 3.809, -15.324], [-1.618, 4.632, -14.106], [1.616, 4.632, -14.106], [-0.001, 2.099, -14.092], [-0.001, 7.318, -14.044], [-0.001, 0.324, -12.968], [-0.001, 5.528, -12.957], [1.556, 2.944, -12.68], [-1.558, 2.945, -12.678], [-0.0, 9.078, -11.888], [1.599, 6.223, -11.762], [-1.601, 6.222, -11.762], [-1.488, 3.239, -10.389], [1.488, 3.24, -10.389], [-1.592, 5.15, -10.04], [1.59, 5.15, -10.04], [-0.0, 7.897, -9.529], [-0.0, 2.532, -9.366], [-0.001, 5.928, -9.238], [-0.001, 0.569, -9.231], [-0.0, 8.444, -7.567], [-0.0, 3.24, -7.498], [-0.0, 5.22, -7.401], [-0.0, 10.407, -7.366], [1.608, 7.834, -6.575], [-1.608, 7.834, -6.575], [-1.62, 5.858, -6.5], [1.619, 5.858, -6.5], [1.618, 5.218, -4.642], [1.622, 3.24, -4.693], [-1.618, 5.218, -4.642], [-1.622, 3.24, -4.693], [0.0, 2.62, -3.74], [0.0, 0.64, -3.74], [0.0, 7.846, -3.74], [0.0, 5.866, -3.74], [0.0, 0.008, -1.87], [0.0, 8.479, -1.87], [0.0, 5.233, -1.87], [0.0, 3.253, -1.87], [1.619, 2.62, -0.935], [-1.619, 5.866, -0.935], [-1.619, 2.62, -0.935], [1.619, 5.866, -0.935], [-1.619, 5.233, 0.935], [-1.619, 3.253, 0.935], [1.619, 5.233, 0.935], [1.619, 3.253, 0.935], [0.0, 7.846, 1.87], [0.0, 5.866, 1.87], [0.0, 2.62, 1.87], [0.0, 0.64, 1.87], [0.0, 5.233, 3.74], [0.0, 3.253, 3.74], [0.0, 0.008, 3.74], [0.0, 8.479, 3.74], [-1.62, 2.623, 4.678], [1.62, 5.87, 4.66], [1.619, 2.623, 4.682], [-1.619, 5.868, 4.657], [-1.612, 5.201, 6.51], [1.624, 5.251, 6.522], [1.615, 3.272, 6.548], [-1.623, 3.227, 6.562], [-0.023, 5.873, 7.44], [0.036, 0.64, 7.445], [-0.018, 7.846, 7.496], [0.009, 2.618, 7.501], [3.104, 5.197, 9.279], [0.169, 5.251, 9.286], [0.034, 3.334, 9.351], [-0.091, 8.495, 9.379], [1.658, 6.102, 10.016], [-1.63, 2.761, 10.29], [1.563, 2.716, 10.453], [0.341, 1.57, 11.927], [-1.531, 3.964, 11.954], [-0.032, 6.732, 12.011], [1.71, 3.986, 12.023], [1.696, 5.783, 13.202], [-1.518, 5.806, 13.221], [0.094, 3.183, 13.258], [0.101, 8.412, 13.265], [0.08, 1.45, 14.528], [-1.526, 4.075, 14.548], [0.104, 6.68, 14.554], [1.71, 4.084, 14.562], [-1.53, 7.541, 15.756], [1.714, 7.542, 15.755], [0.091, 10.162, 15.754], [0.09, 4.934, 15.764], [0.093, 3.068, 18.174], [-1.528, 5.678, 18.173], [1.712, 5.687, 18.184], [0.09, 8.293, 18.176], [-1.529, 3.929, 19.425], [0.092, 1.318, 19.422], [0.09, 6.543, 19.423], [1.711, 3.928, 19.425], [0.094, 4.788, 20.662], [-1.529, 7.398, 20.665], [1.71, 7.404, 20.677], [0.088, 10.014, 20.663]]}}], "notes_on_the_results": {"notes": ["in cell 1 the two interfaces together hold much more O than the semiconductor's formula gives, as the search could add and remove atoms; a real contact with less O to draw on could have another barrier", "at electron barriers under 0.37 eV the Fermi level is inside r²SCAN's own conduction band, whose electrons may hold the barrier up", "a negative interface energy may mean that the two crystals gain by reacting, or may come from where a free chemical potential was put in its range. The barrier is that of the arrangements found, and another search could give a different one", "the search could add or remove atoms at the chemical potentials given, as if from a reservoir, and the interface energy includes what that gained; had the two crystals been their only source, with pure elements left over, the same cells would give 0.62 J/m², or less if those elements reacted in turn"]}, "run_times": ["structure search with the learned potential PET-MAD, 2 runs (101 to 106 atoms): 360 to 610 s each on 16 vCPUs (AMD EPYC, Intel Xeon).", "r²SCAN relaxation in our DFT code (106 atoms): 74 s on 16 vCPUs (AMD EPYC).", "r²SCAN single point in our DFT code (106 atoms): 402 s on 16 vCPUs (AMD EPYC)."]}